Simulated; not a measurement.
{"formula": "Co3Ni2Rh", "space_group": "Fddd", "property": "relaxed structure and formation energy", "method": {"name": "r²SCAN", "program": "dft", "known_error": "On magnetic metals in our tests, it missed measured formation enthalpies by 0.08 eV per atom and volumes by 2% on average. Its competing phases and elements may have used any of our builds. Put on one zero, their energies agreed within 0.13 meV per atom in nine of ten, but about one magnetic run in fifty ended in another state."}, "notes": ["A learned potential took the relaxation's first steps, and DFT finished it. No distortion of lower symmetry was looked for, except any that an order of spins or orbitals brings, so the crystal may be unstable against one.", "The hull is built from a list of measured and predicted phases of these elements, in the same method. Most of those were relaxed by a learned potential and then loosely by DFT, which in a few left the potential's cell as it was.", "In our tests the cohesive energies of 22 transition metals missed by 0.4 eV per atom on average, and a compound carries its elements' errors in proportion.", "The states at the Fermi level are averaged over about 0.1 eV.", "A label such as Co1 counts that element's sites, in the structure's order.", "The formation energy is relative to ferromagnetic fcc Co (lower in r²SCAN than its usual form), ferromagnetic fcc Ni and fcc Rh.", "Our list of phases has no other structure of this formula, so none was compared.", "r²SCAN puts the magnetic metals Cr, Fe and Co too low in energy beside many of their compounds, so one that has been made can seem unstable, most of all where that element is among its competing phases. In our tests, the formation energies of CoSb, Co₂P, Zr₂Co, HfCo₂, FeGe, FeSi and Cr₃Si lay about 0.1 to 0.2 eV per atom above measured ones, but those of Pt's alloys with Cr or Fe (CrPt₃, FePt, FePt₃ and Fe₃Pt) lay about as far below.", "The calculation leaves out spin–orbit coupling, which is strong on Rh, and can change or remove the moments, and with them the order and any gap.", "r²SCAN can give a metal moments that are too large, or that the real one lacks, and can choose the wrong order."], "structure": {"origin_choice": 2, "cell": {"a": 5.12, "b": 6.932, "c": 15.343}, "sites": [["Co", "8a", 0.125, 0.125, 0.125], ["Co", "16g", 0.125, 0.125, 0.4572], ["Ni", "16g", 0.125, 0.125, 0.2881], ["Rh", "8b", 0.125, 0.125, 0.625]], "relaxed_in": "r²SCAN", "before_relaxation": {"source": "a calculated one from the Alexandria database", "space_group": "Fddd", "origin_choice": 2, "cell": {"a": 5.147, "b": 7.066, "c": 15.363}, "sites": [["Co", "8a", 0.125, 0.125, 0.125], ["Co", "16g", 0.125, 0.125, 0.4569], ["Ni", "16g", 0.125, 0.125, 0.2889], ["Rh", "8b", 0.125, 0.125, 0.625]]}}, "values": {"formation_energy_eV_per_atom": 0.004, "energy_above_hull_meV_per_atom": 30, "cohesive_energy_eV_per_atom": 4.82, "band_gap_eV": 0.0, "states_at_fermi_level_per_eV_per_atom": 0.81, "unenhanced_sommerfeld_coefficient_mJ_per_K2_per_mol_of_atoms": 1.9, "density_g_per_cm3": 9.69, "volume_Å3_per_atom": 11.35, "magnetic_order": "ferromagnetic", "kind_of_order_is_decided_in_this_method": true, "net_moment_μB_per_formula_unit": 8.06, "dimensions_of_bonding": 3, "is_polar": false, "nearest_neighbours_Å": {"Ni–Ni": 2.45, "Co–Ni": 2.49, "Co–Co": 2.5, "Co–Rh": 2.5}, "neighbours": {"Co1": "4 Co at 2.50 Å, 6 Ni (2 at 2.50 and 4 at 2.53 Å) and 2 Rh at 2.56 Å [cuboctahedron]", "Co2": "5 Ni (2 at 2.49, 2 at 2.56 and 1 at 2.59 Å), 4 Co (2 at 2.50 and 2 at 2.52 Å) and 3 Rh (2 at 2.50 and 1 at 2.58 Å) [cuboctahedron]", "Ni": "2 Ni at 2.45 Å, 8 Co at 2.49 to 2.59 Å and 2 Rh at 2.53 Å [cuboctahedron]", "Rh": "8 Co (4 at 2.50, 2 at 2.56 and 2 at 2.58 Å) and 4 Ni at 2.53 Å [cuboctahedron]"}, "lowest_mixture_of_other_formulas": [{"formula": "CoNi", "space_group": "Pmma", "share_of_atoms": 0.603, "formation_energy_eV_per_atom": -0.024, "structure_is_from": "our own calculations"}, {"formula": "Co7Rh6", "space_group": "R-3m", "share_of_atoms": 0.361, "formation_energy_eV_per_atom": -0.029, "structure_is_from": "our own calculations"}, {"formula": "CoNi8", "space_group": "I4/mmm", "share_of_atoms": 0.036, "formation_energy_eV_per_atom": -0.007, "structure_is_from": "Alexandria"}], "energy_above_that_mixture_meV_per_atom": 30}, "run_times": {"relaxation_and_ground_state": ["The learned potential PET-OMat, first guess at the structure, which DFT may not use (12 atoms): 10 s on 4 vCPUs (AMD EPYC).", "r²SCAN single point, 2 runs (12 atoms): 14 s (324 k-points, light settings) and 20 s (96 k-points, spin-polarised) on 4 vCPUs (Intel Xeon).", "r²SCAN single point, 34 runs (spin-polarised): from 9 s (12 atoms, 324 k-points, light settings) to 90 s (24 atoms, 320 k-points) on 16 vCPUs, summing to 17 min.", "r²SCAN relaxation, 4 runs (spin-polarised): from 22 s (12 atoms, 288 k-points, 5 steps) to 2.1 min (24 atoms, 144 k-points, 12 steps) on 16 vCPUs, summing to 3.8 min.", "r²SCAN single point with band energies (12 atoms, 720 k-points, bands at 255 k-points, spin-polarised): 40 s on 16 vCPUs (AMD EPYC).", "Together these used 5.8 vCPU-hours."]}}